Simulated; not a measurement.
{"formula": "Sr3Nb2MoO9", "space_group": "P-3m1", "property": "phonon spectrum", "method": {"name": "harmonic phonons by finite displacements in r²SCAN+U", "program": "Our DFT code for the forces and phonopy 4.13 for the interpolation, with our own scripts for the force constants and sums", "known_error": "In our tests of r²SCAN, 11 of 136 crystals with a measured structure had an imaginary mode, and in 7 crystals whose lowest mode was at 20i to 73i cm⁻¹, VASP's lay within 9 cm⁻¹ of it."}, "notes": ["The force constants are from frozen waves at 4 distinct wavevectors, on a superlattice that is at least 11 Å across.", "The electrons are smeared by 0.15 eV, which weakens any anomaly that comes from the Fermi surface.", "The zone's boundary is listed only where a wave doubles the cell.", "r²SCAN can invent an imaginary mode in a magnetic metal: in our test it gave a stable ferromagnet (hcp Co) a large one, in two programs.", "The k-points can move a metal's low modes far: in our tests a denser mesh raised one by half in one metal, and made a large imaginary one real in another.", "The dispersion's lines are in the reciprocal axes of the conventional cell, and run from Γ up to the wave that doubles the primitive cell. A point with * is interpolated, which is least sure for the lowest branches, and can make a real mode imaginary.", "A negative frequency is an imaginary one.", "The remaining notes are on the crystal's structure and ground state.", "r²SCAN+U can choose the wrong magnetic order, or give one to a crystal that really has none."], "caution": "Some of these results are doubtful; see the notes after them.", "structure": {"cell": {"a": 5.714, "c": 7.017}, "sites": [["Sr", "1a", 0, 0, 0], ["Sr", "2d", "1/3", "2/3", 0.3379], ["Nb", "2d", "1/3", "2/3", 0.8313], ["Mo", "1b", 0, 0, 0.5], ["O", "3e", 0.5, 0, 0], ["O", "6i", 0.1697, 0.8303, 0.673]], "relaxed_in": "r²SCAN+U (U = 2.7 eV on Mo)", "starting_structure": "a calculated one from the Alexandria database"}, "values": {"has_imaginary_modes": true, "most_imaginary_frequency_cm-1": -132, "most_imaginary_at": "A", "highest_frequency_cm-1": 810, "optical_frequencies_at_gamma_cm-1": [41, 57, 57, 69, 78, 78, 89, 89, 90, 90, 91, 91, 94, 99, 99, 261, 261, 263, 268, 278, 285, 285, 292, 292, 325, 325, 336, 354, 354, 396, 396, 405, 419, 588, 588, 598, 646, 646, 679, 679, 731, 796], "frequencies_at_zone_boundary_cm-1": {"A": [-132, -131, -131, 72, 72, 72, 72, 93, 100, 100, 101, 101, 126, 126, 129, 129, 161, 177, 203, 225, 259, 259, 275, 275, 316, 317, 317, 323, 323, 340, 340, 372, 380, 396, 396, 411, 592, 592, 626, 626, 631, 640, 692, 692, 810], "M": [-123, 73, 74, 76, 80, 84, 87, 89, 94, 109, 132, 135, 144, 147, 170, 175, 185, 190, 202, 229, 233, 233, 247, 279, 288, 289, 296, 330, 341, 344, 350, 389, 393, 399, 408, 422, 565, 579, 606, 624, 632, 637, 680, 698, 782], "L": [60, 69, 73, 73, 79, 83, 87, 88, 89, 96, 116, 117, 128, 141, 147, 164, 165, 213, 216, 223, 236, 245, 280, 289, 292, 293, 296, 306, 312, 332, 366, 366, 374, 409, 420, 454, 569, 582, 584, 624, 638, 674, 683, 688, 769]}, "dispersion_cm-1": {"(ζ, 0, 0)": {"ζ = 0": [0, 0, 0, 41, 57, 57, 69, 78, 78, 89, 89, 90, 90, 91, 91, 94, 99, 99, 261, 261, 263, 268, 278, 285, 285, 292, 292, 325, 325, 336, 354, 354, 396, 396, 405, 419, 588, 588, 598, 646, 646, 679, 679, 731, 796], "ζ = 1/4*": [-101, 56, 59, 78, 82, 83, 88, 91, 92, 94, 98, 103, 105, 107, 136, 139, 159, 162, 219, 238, 241, 256, 266, 276, 289, 291, 308, 322, 333, 353, 356, 358, 389, 394, 414, 425, 582, 584, 598, 630, 638, 655, 680, 721, 789], "ζ = 1/2": [-123, 73, 74, 76, 80, 84, 87, 89, 94, 109, 132, 135, 144, 147, 170, 175, 185, 190, 202, 229, 233, 233, 247, 279, 288, 289, 296, 330, 341, 344, 350, 389, 393, 399, 408, 422, 565, 579, 606, 624, 632, 637, 680, 698, 782]}, "(ζ, ζ, 0)": {"ζ = 0": [0, 0, 0, 41, 57, 57, 69, 78, 78, 89, 89, 90, 90, 91, 91, 94, 99, 99, 261, 261, 263, 268, 278, 285, 285, 292, 292, 325, 325, 336, 354, 354, 396, 396, 405, 419, 588, 588, 598, 646, 646, 679, 679, 731, 796], "ζ = 1/3*": [62, 69, 74, 74, 78, 78, 82, 84, 84, 95, 103, 103, 140, 140, 146, 207, 211, 218, 218, 223, 223, 225, 245, 245, 298, 298, 301, 345, 345, 349, 352, 375, 375, 407, 407, 430, 569, 577, 577, 622, 648, 648, 686, 686, 773], "ζ = 1/2": [-123, 73, 74, 76, 80, 84, 87, 89, 94, 109, 132, 135, 144, 147, 170, 175, 185, 190, 202, 229, 233, 233, 247, 279, 288, 289, 296, 330, 341, 344, 350, 389, 393, 399, 408, 422, 565, 579, 606, 624, 632, 637, 680, 698, 782]}, "(0, 0, ζ)": {"ζ = 0": [0, 0, 0, 41, 57, 57, 69, 78, 78, 89, 89, 90, 90, 91, 91, 94, 99, 99, 261, 261, 263, 268, 278, 285, 285, 292, 292, 325, 325, 336, 354, 354, 396, 396, 405, 419, 588, 588, 598, 646, 646, 679, 679, 731, 796], "ζ = 1/4*": [-109, -103, -103, 48, 48, 72, 83, 83, 94, 96, 97, 97, 105, 105, 111, 130, 130, 154, 227, 251, 261, 261, 274, 274, 304, 308, 308, 324, 324, 348, 348, 351, 393, 396, 396, 419, 589, 589, 605, 635, 635, 687, 687, 693, 806], "ζ = 1/2": [-132, -131, -131, 72, 72, 72, 72, 93, 100, 100, 101, 101, 126, 126, 129, 129, 161, 177, 203, 225, 259, 259, 275, 275, 316, 317, 317, 323, 323, 340, 340, 372, 380, 396, 396, 411, 592, 592, 626, 626, 631, 640, 692, 692, 810]}}, "density_of_states": {"bin_width_cm-1": 50, "percent_of_modes": [1, 19, 11, 6, 8, 10, 10, 8, 5, 0, 0, 6, 6, 5, 1, 2, 0], "percent_imaginary": 2.5}, "mean_frequency_cm-1": null, "zero_point_energy_meV_per_atom": null, "vibrational_entropy_J_per_K_mol_atoms": null, "isochoric_heat_capacity_J_per_K_mol_atoms": null}, "ground_state": {"method": "r²SCAN+U", "program": "our DFT code", "energy_above_hull_meV_per_atom": 52, "magnetic_order": "ferromagnetic"}, "notes_on_the_results": {"notes": ["The imaginary modes weren't calculated again with more k-points, although too few can make one where the bands are steep.", "There are imaginary modes at 2 of the 4 wavevectors that were calculated. The lowest calculated mode is 132i cm⁻¹ at A. It has 100% of its kinetic energy on O, and moves the atoms mostly perpendicular to c. O moves furthest. So the crystal, as calculated, would distort at 0 K, unless zero-point motion prevents it. Heat can make such a structure stable, which harmonic phonons can't show.", "The sums over the modes don't count as values, since they need every mode to be real. With every imaginary mode, which is 2.5% of all, taken as a real one of the same size, the sums over the zone give a mean frequency of 300 cm⁻¹, a zero-point energy of 55.8 meV per atom, and at 298 K an entropy of 25.1 and a heat capacity of 20.3 J/(K·mol of atoms). The lowest gap in the spectrum runs from 454 to 565 cm⁻¹.", "It's calculated as a metal, without LO–TO splitting, so if the real crystal has a gap, the top of each band of modes may be too low.", "The forces are those of its calculated ferromagnetic order at 0 K.", "The remaining notes are on the crystal's structure and ground state.", "The lowest calculated mixture of competing phases rests on the fitted energy of Mo, with which that metal's compounds are usually off by 0.1 eV for each of its atoms, and seldom by over 0.3. Alloys and other metal-rich compounds of Mo are left out in r²SCAN+U, and one of them might lower the mixture.", "The Mo ions lie on a symmetry axis and, by a rough count from the net moment, may have their d level partly filled. Uniform strains that split it led to no clearly lower state, but no run started from a Jahn–Teller distortion that alternates from ion to ion. So r²SCAN+U could have missed a gap that needs such a distortion, or an order of the orbitals or charges.", "The ground state's Fermi level lies about 0.8 eV above a gap of about 0.6 eV, with 1 electron between them for every 15 atoms.", "The crystal comes out as a metal with its U, which suits insulators: a U favours moments, and an order of charges or orbitals that would open a gap can be missed."]}, "run_times": {"this_property": ["Our DFT code, r²SCAN+U single point, 57 runs (spin-polarised): from 13 s (15 atoms, 288 k-points) to 2.3 min (30 atoms, 144 k-points) on 16 vCPUs (AMD EPYC), summing to 80 min.", "phonopy, phonon spectrum and thermal properties from given force constants (15 atoms): 3 s on 4 vCPUs (Intel Xeon).", "phonopy, phonon density of states from given force constants (15 atoms): 2 s on 4 vCPUs (Intel Xeon).", "phonopy, phonon dispersion from given force constants (15 atoms): 2 s on 4 vCPUs (Intel Xeon).", "Together these used 21 vCPU-hours."]}}